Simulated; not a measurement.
{"material": "amorphous SiO₂/largely crystalline HfO₂ with an oxide layer of 50% Ho and 50% W", "family": "dipole layers between amorphous silica and largely crystalline hafnia", "design": {"dopant": "W", "codopant": "Ho", "share": 50}, "added_cations_1e14_per_cm2": {"Ho": 3.63, "W": 3.63}, "method": "Learned potentials made this structure. NEP89 quenched the two films, and PET-MAD relaxed them, and then, with every mass set to 25 u, melted the middle of the stack at 5000 K, held it at 3200 K for 4.5 ps, cooled it to 1400 K in 9 ps and then to 100 K, and relaxed it. r²SCAN in our DFT code at 500 eV (PAW, Γ point, dipole correction) then relaxed it for up to 12 steps, towards 0.12 eV/Å. Atoms tagged 0 stayed where the potentials put them, and those tagged 2 moved as one body. The undoped stacks' and crystalline oxides' values were calculated beforehand in our DFT code, with the same PAW files. A threshold shift is the vacuum step of a blank, which is the same stack with a layer of HfO₂, less this stack's. The learned potential is poor for open 4f shells, so it melted Y in place of Ho, and only the DFT relaxation tells the two apart. There Ho is trivalent, with its 4f electrons held in the core, so their levels are left out of the gap.", "check_against_measurements": "This method missed its check: for six elements, differences between mean shifts were 0.32 V off, where 0.25 was allowed and predicting no change gives 0.44. That supports a large change's direction, and not its size. The other quantities are unchecked. No measured shift was compared for Ho. No measured shift was compared for W.", "limits": "There is no silicon channel, gate metal or fixed charge, and the layer was put at the interface by hand. The potentials have no explicit long-range electrostatics. PET-MAD's energies favour large dipoles more than r²SCAN's do, so it probably exaggerates differences between layers. The slab's free faces can set its gap. The melt's height is fixed by an assumed volume for each oxide, which the added thickness mostly repeats.", "note": "This is one small glass. Its step scatters from glass to glass by 0.6 to 1.2 V, depending on the layer, so only the mean of many is a prediction. A state's shares are as our DFT code divides it among the atoms, and another division would give other shares.", "caution": "Some of these results are doubtful; see the notes after them.", "zero_of_the_shifts": "The blank only adds HfO₂ to HfO₂, which should shift nothing, yet its vacuum step lies 0.26 ± 0.05 V from that of the stack with no layer, for an unknown cause. So the zero of these shifts is unsure by about that much, and those from the blank were mostly more negative than the measured ones. This layer's mean shift is negative from the blank and positive from the stack with no layer, so the calculation doesn't show which way it moves a threshold.", "threshold_shift_of_all_cells_V": {"mean": -0.226, "standard_error": 0.082, "cells": 126, "mean_from_the_stack_with_no_layer": 0.037}, "r2SCAN": {"vacuum_step_hafnia_less_silica_eV": -1.509, "slab_gap_eV": 3.415, "highest_filled_state_shares": {"Si": 0.0, "O": 0.95, "Hf": 0.04, "W": 0.0, "Ho": 0.01}, "lowest_empty_state_shares": {"Si": 0.01, "O": 0.38, "Hf": 0.1, "W": 0.5, "Ho": 0.01}, "threshold_shift_V": -0.107, "largest_force_left_eV_per_angstrom": 0.58, "dopants": {"Ho": {"effective_coordination_number": 5.32, "oxygen_bond_angstrom": 2.237, "share_of_its_oxygens_on_Si": 0.3, "share_of_its_oxygens_on_Hf": 0.3}, "W": {"effective_coordination_number": 4.48, "oxygen_bond_angstrom": 1.825, "share_of_its_oxygens_on_Si": 0.11, "share_of_its_oxygens_on_Hf": 0.39}}, "Si_O_Si_bridges": 45, "oxygens_on_one_Si": 6, "O_O_bonds": 0}, "structure_from_the_learned_potentials": {"cell_angstrom": [10.5, 10.5, 30.0], "elements": "Si O Si O O O O O O Si O O O O Si Si O Si O Si O O O O Si O Si Si O O Si O O Si Si Si O O O Si O Si O O O Si Si Si Si O O O O O O O O O O O Si Si O O Si O O Si O O O O Hf O O O O O O O O O O O Hf Hf Hf O Hf O O O O O Hf Hf O O Hf O Hf O O O Hf O O O O Hf Hf O O Hf O O O O Hf Hf O O Hf Hf O O Hf O O Hf O O O Hf Hf O O O Hf O Hf O Hf O O O O O O W O O Ho O O O O Ho O O O O Ho W O O W O W Ho", "tags": "11101010110010101110000110000110000010011010110111100110111000100001110011112122211211121222111221212222121122212221211121121112211112211221222211111111111111111111111111", "positions_angstrom": [[3.776, 0.429, 13.37], [10.09, 0.922, 10.076], [2.81, 9.027, 11.453], [9.895, 1.526, 6.207], [6.256, 3.508, 12.207], [2.95, 8.216, 5.485], [4.248, 0.155, 14.868], [3.954, 6.67, 8.91], [7.958, 1.55, 11.921], [9.017, 0.482, 11.258], [7.539, 0.433, 5.439], [5.524, 9.154, 5.41], [2.236, 7.513, 11.502], [8.316, 4.594, 7.851], [9.015, 7.923, 12.053], [4.426, 3.384, 8.733], [3.69, 3.821, 12.574], [7.232, 4.43, 9.035], [1.67, 2.038, 10.78], [0.412, 2.685, 6.75], [1.203, 8.597, 7.396], [1.874, 0.763, 8.375], [1.94, 2.366, 6.334], [6.958, 5.68, 9.987], [6.643, 7.077, 10.694], [10.326, 4.081, 6.185], [7.068, 9.426, 5.88], [8.041, 10.284, 8.48], [0.317, 2.795, 8.379], [5.917, 8.086, 9.666], [1.27, 1.026, 12.038], [9.375, 7.399, 7.431], [2.1, 6.208, 6.979], [9.219, 7.242, 5.813], [4.06, 9.236, 6.14], [2.875, 1.327, 7.185], [10.262, 1.095, 12.562], [3.12, 4.274, 8.405], [8.546, 5.795, 5.488], [7.755, 3.137, 11.633], [2.323, 1.167, 13.285], [1.636, 7.568, 6.207], [8.132, 7.689, 10.779], [5.764, 4.244, 8.38], [7.702, 3.238, 10.005], [4.838, 2.861, 11.846], [8.265, 1.59, 6.316], [4.446, 8.201, 9.094], [0.947, 7.047, 10.634], [4.511, 2.908, 10.28], [7.918, 10.3, 10.092], [0.289, 7.352, 5.28], [3.415, 0.221, 6.141], [10.316, 6.87, 11.846], [3.586, 9.148, 10.065], [9.588, 9.929, 8.144], [5.939, 7.015, 12.12], [4.753, 1.386, 12.496], [9.164, 9.534, 12.246], [7.849, 1.303, 7.894], [10.303, 8.498, 8.194], [2.657, 5.803, 8.454], [1.471, 5.905, 9.612], [7.112, 9.356, 7.512], [8.732, 4.411, 6.307], [4.313, 8.902, 7.691], [8.168, 8.371, 5.279], [0.869, 1.628, 9.386], [1.551, 10.016, 11.462], [0.18, 8.142, 9.728], [4.19, 2.051, 7.83], [7.878, 3.098, 5.814], [7.47, 10.077, 19.275], [10.474, 3.291, 17.213], [5.931, 9.071, 20.201], [2.143, 6.262, 16.393], [0.736, 4.251, 24.72], [9.298, 8.545, 16.363], [4.237, 4.252, 24.72], [0.737, 9.501, 24.721], [9.489, 1.842, 22.711], [8.421, 3.361, 20.45], [6.791, 9.592, 14.838], [7.737, 9.5, 24.72], [8.305, 7.221, 17.508], [5.066, 6.64, 17.282], [6.61, 2.459, 20.783], [4.238, 9.5, 24.72], [3.465, 9.669, 19.439], [5.988, 9.818, 22.901], [5.986, 1.844, 22.711], [9.488, 9.817, 22.9], [0.469, 0.17, 21.089], [2.932, 3.596, 15.326], [2.519, 6.488, 20.42], [2.487, 8.35, 24.291], [4.234, 7.06, 24.658], [4.052, 7.432, 19.029], [9.488, 3.1, 24.293], [4.292, 5.966, 14.43], [4.238, 5.685, 23.19], [7.74, 4.251, 24.721], [7.74, 7.059, 24.661], [4.239, 1.81, 24.668], [0.322, 9.459, 19.398], [2.487, 4.569, 22.902], [4.82, 8.226, 15.981], [0.634, 5.811, 21.029], [9.488, 4.564, 22.898], [5.988, 3.1, 24.294], [9.488, 8.349, 24.292], [5.703, 1.424, 16.488], [0.738, 7.058, 24.665], [4.239, 0.438, 23.195], [2.482, 7.096, 22.707], [4.324, 5.987, 21.14], [0.738, 1.81, 24.666], [3.82, 0.74, 20.706], [9.315, 5.241, 20.348], [5.331, 2.829, 17.892], [2.489, 1.848, 22.712], [9.258, 5.77, 18.528], [9.832, 1.726, 20.56], [2.488, 3.102, 24.295], [8.798, 8.517, 19.208], [4.667, 4.679, 17.307], [2.95, 2.592, 20.204], [5.989, 4.568, 22.902], [5.988, 7.093, 22.709], [5.892, 7.118, 20.502], [7.612, 5.976, 21.044], [0.941, 2.791, 20.223], [6.861, 6.615, 16.169], [7.739, 0.435, 23.193], [0.737, 5.687, 23.191], [9.407, 0.551, 18.996], [7.777, 0.733, 21.093], [7.738, 1.809, 24.663], [0.739, 0.437, 23.194], [4.975, 3.332, 20.07], [7.74, 5.684, 23.191], [9.491, 7.093, 22.709], [5.988, 8.35, 24.291], [2.489, 9.821, 22.903], [9.949, 6.163, 15.89], [8.5, 7.431, 13.526], [0.759, 7.991, 17.941], [8.9, 1.202, 15.902], [1.439, 5.318, 13.646], [3.082, 4.75, 14.012], [4.368, 10.034, 17.702], [0.916, 8.558, 14.886], [9.666, 5.402, 13.675], [1.843, 10.461, 18.674], [3.764, 9.428, 12.701], [7.447, 3.332, 17.459], [2.531, 4.76, 19.404], [2.125, 4.163, 17.389], [3.33, 2.417, 18.253], [6.558, 6.73, 18.645], [1.958, 8.435, 20.255], [8.753, 3.864, 15.023], [6.13, 7.504, 14.195], [5.48, 10.093, 16.227], [6.428, 1.457, 19.086], [6.904, 9.554, 17.423], [0.709, 7.426, 16.226], [8.805, 4.158, 12.258], [8.888, 2.894, 16.471], [9.061, 9.825, 14.676]]}, "structure_after_r2SCAN": {"cell_angstrom": [10.5, 10.5, 30.0], "elements": "Si O Si O O O O O O Si O O O O Si Si O Si O Si O O O O Si O Si Si O O Si O O Si Si Si O O O Si O Si O O O Si Si Si Si O O O O O O O O O O O Si Si O O Si O O Si O O O O Hf O O O O O O O O O O O Hf Hf Hf O Hf O O O O O Hf Hf O O Hf O Hf O O O Hf O O O O Hf Hf O O Hf O O O O Hf Hf O O Hf Hf O O Hf O O Hf O O O Hf Hf O O O Hf O Hf O Hf O O O O O O W O O Ho O O O O Ho O O O O Ho W O O W O W Ho", "tags": "11101010110010101110000110000110000010011010110111100110111000100001110011112122211211121222111221212222121122212221211121121112211112211221222211111111111111111111111111", "positions_angstrom": [[4.102, 0.552, 13.327], [10.154, 0.834, 10.134], [3.162, 9.106, 11.456], [9.895, 1.526, 6.207], [6.542, 3.552, 12.158], [2.95, 8.216, 5.485], [4.583, 0.381, 14.84], [3.954, 6.67, 8.91], [8.285, 1.571, 11.966], [8.935, 0.381, 11.079], [7.539, 0.433, 5.439], [5.524, 9.154, 5.41], [2.476, 7.634, 11.394], [8.316, 4.594, 7.851], [9.148, 7.925, 11.856], [4.426, 3.384, 8.733], [4.048, 4.016, 12.647], [7.254, 4.345, 9.03], [1.626, 2.1, 10.81], [0.412, 2.685, 6.75], [1.203, 8.597, 7.396], [1.874, 0.763, 8.375], [1.94, 2.366, 6.334], [7.112, 5.512, 10.117], [6.832, 7.045, 10.488], [10.326, 4.081, 6.185], [7.068, 9.426, 5.88], [8.041, 10.284, 8.48], [0.317, 2.795, 8.379], [6.171, 7.782, 9.214], [1.51, 1.052, 12.114], [9.375, 7.399, 7.431], [2.1, 6.208, 6.979], [9.219, 7.242, 5.813], [4.06, 9.236, 6.14], [2.875, 1.327, 7.185], [10.658, 0.964, 12.95], [3.12, 4.274, 8.405], [8.546, 5.795, 5.488], [8.009, 3.154, 11.556], [2.679, 1.306, 13.225], [1.636, 7.568, 6.207], [8.339, 7.667, 10.524], [5.764, 4.244, 8.38], [7.789, 3.108, 9.934], [5.066, 2.993, 11.847], [8.265, 1.59, 6.316], [4.62, 8.13, 9.026], [1.153, 7.19, 10.588], [4.59, 2.989, 10.307], [7.777, 10.317, 10.062], [0.289, 7.352, 5.28], [3.415, 0.221, 6.141], [10.538, 6.998, 11.782], [4.118, 9.15, 10.175], [9.588, 9.929, 8.144], [6.051, 7.275, 11.843], [5.069, 1.486, 12.43], [9.259, 9.557, 12.052], [7.849, 1.303, 7.894], [10.303, 8.498, 8.194], [2.657, 5.803, 8.454], [1.506, 5.953, 9.617], [7.112, 9.356, 7.512], [8.732, 4.411, 6.307], [4.313, 8.902, 7.691], [8.168, 8.371, 5.279], [0.888, 1.635, 9.408], [1.925, 10.133, 11.4], [0.321, 8.266, 9.713], [4.19, 2.051, 7.83], [7.878, 3.098, 5.814], [8.213, 10.358, 18.803], [10.925, 3.541, 17.066], [6.805, 9.325, 19.833], [2.527, 6.086, 16.009], [1.509, 4.551, 24.293], [10.066, 8.852, 15.773], [5.01, 4.552, 24.293], [1.51, 9.801, 24.294], [10.262, 2.142, 22.284], [9.198, 3.651, 20.02], [7.174, 9.862, 14.403], [8.51, 9.8, 24.293], [8.961, 7.576, 16.951], [5.753, 6.843, 16.97], [7.399, 2.727, 20.338], [5.011, 9.8, 24.293], [4.16, 9.928, 19.142], [6.761, 10.117, 22.474], [6.758, 2.144, 22.284], [10.261, 10.117, 22.473], [1.259, 0.489, 20.65], [3.35, 3.659, 15.284], [3.284, 6.772, 20.04], [3.259, 8.65, 23.864], [5.007, 7.36, 24.231], [4.777, 7.762, 18.718], [10.261, 3.4, 23.866], [4.678, 6.176, 14.377], [5.011, 5.985, 22.763], [8.512, 4.551, 24.294], [8.513, 7.358, 24.234], [5.012, 2.11, 24.241], [1.058, 9.723, 18.914], [3.26, 4.869, 22.475], [5.344, 8.516, 15.812], [1.385, 6.09, 20.617], [10.261, 4.864, 22.471], [6.761, 3.4, 23.867], [10.261, 8.649, 23.865], [6.391, 1.682, 16.093], [1.51, 7.358, 24.238], [5.012, 0.738, 22.768], [3.254, 7.396, 22.28], [5.105, 6.26, 20.736], [1.511, 2.11, 24.239], [4.587, 0.977, 20.407], [10.067, 5.549, 19.904], [5.912, 3.048, 17.532], [3.262, 2.148, 22.286], [9.966, 6.18, 18.132], [10.605, 2.013, 20.113], [3.26, 3.402, 23.868], [9.576, 8.837, 18.682], [5.355, 4.891, 16.996], [3.712, 2.858, 19.979], [6.762, 4.868, 22.476], [6.761, 7.393, 22.282], [6.676, 7.39, 20.1], [8.381, 6.268, 20.631], [1.711, 3.101, 19.7], [7.407, 6.92, 15.75], [8.512, 0.735, 22.766], [1.51, 5.987, 22.764], [10.158, 0.855, 18.575], [8.565, 1.028, 20.665], [8.51, 2.108, 24.236], [1.512, 0.737, 22.767], [5.691, 3.557, 19.733], [8.513, 5.984, 22.764], [10.264, 7.393, 22.282], [6.76, 8.65, 23.864], [3.262, 10.121, 22.476], [10.343, 6.429, 15.521], [8.574, 7.31, 13.222], [1.573, 8.333, 17.379], [9.331, 1.432, 15.839], [1.762, 5.376, 13.511], [3.399, 4.956, 14.089], [5.248, 10.407, 17.576], [1.876, 8.312, 14.36], [9.999, 5.493, 13.442], [2.621, 10.699, 18.249], [4.073, 9.513, 12.744], [7.977, 3.715, 17.302], [3.316, 5.054, 19.077], [2.546, 4.177, 17.295], [3.97, 2.617, 18.019], [7.294, 6.978, 18.239], [2.586, 8.681, 19.849], [9.203, 4.004, 14.8], [6.374, 7.747, 13.884], [6.069, 10.35, 15.916], [7.159, 1.705, 18.679], [7.67, 9.72, 16.952], [1.32, 7.519, 15.789], [9.129, 4.154, 12.06], [9.355, 3.145, 16.308], [9.392, 10.331, 14.37]]}, "notes_on_the_results": {"known_limit": "Where our DFT code holds a lanthanide's 4f shell in the core, it uses pslibrary's PAW files with an added f projector. That projector was set by agreement with VASP, so a repeat in VASP isn't wholly independent. "}, "run_times": ["melt and quench of 2 cells with the learned potential PET-MAD, 64 runs (170 atoms): 2,266 to 6,085 s each on 4 vCPUs (AMD EPYC, Intel Xeon).", "r²SCAN relaxation in our DFT code, 127 runs (170 atoms): 151 to 2,371 s each on 16 vCPUs (AMD EPYC, Intel Xeon).", "HSE06 single point in our DFT code, 4 runs (170 atoms): 523 to 592 s each on 16 vCPUs (AMD EPYC)."]}